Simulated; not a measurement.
{"what": "The passage of one Cr atom through monolayer 1H-MoS₂ with one Mo vacancy.", "series": ["Metals through monolayer 1H-MoS₂ with one Mo vacancy (the metal changes)", "Cr through openings in monolayer 1H-MoS₂ (the opening changes)", "Cr through sheets with one metal vacancy (the sheet changes)"], "method": "Plane-wave PAW DFT in our DFT code, with a smooth cutoff about 480 eV, Gaussian smearing of 0.01 eV, a dipole correction and a search for lower electronic states at each minimum and top. Structures, and every value that names no other method, are from r²SCAN+rVV10 on Γ alone, at its own lattice constant. The values of HSE06+rVV10, rev-vdW-DF2, RPBE are single points at those structures, and not their own minima or saddles. HSE06's rVV10 has our DFT code's own fitted damping. RPBE has no dispersion. Each value under energies includes the change that r²SCAN+rVV10 gave on a Γ-centred 3×3 k-mesh. The periodic cell is neutral, with one guest, and the sheet free-standing, with no substrate, metal film or field. Energies are static, with no zero-point or thermal terms, and with collinear spin and no spin–orbit coupling.", "search": "The learned potential PET-MAD-S 1.6 proposed the structures: it dropped the atom on up to ten spots of each face (or of one, where they're alike) and put it at 16 random places in the sheet, all within 2.4 Å of the defect's middle. The minima and tops given here were then relaxed in r²SCAN+rVV10, with every atom free and the cell fixed, the tops by a climbing elastic band. The atom was also dropped into the widest channel in r²SCAN+rVV10 itself. The path is the lowest over all those hops, which may be joined through copies by symmetry. Hops that looked far lower than the highest weren't climbed. No path was tried on which the atom stays behind in place of one of the sheet's, so a lower route may exist.", "lab_check": "The barriers are unchecked, as we found no measured one for a metal's passage through a known opening. Against related measurements, mostly on supported sheets or bulk crystals, r²SCAN+rVV10 missed two of our marks. Taking a top under the free atom's energy plus 0.3 eV as passable, it gave 4 of 5 reported outcomes (3 of them inferred with DFT's help), but not the only one that was blocked, Au at bilayer silica. For K on graphene it gave a binding 46% (0.46 eV) stronger, and a height just over 7% lower, than those on graphite, against marks of 25% and 7%. It met our marks on 6 bond lengths in graphene's holes (1.2% off on average; 4 are EXAFS fits of N-doped carbon powders) and on adatoms' sites and magnetism (5 of 6 right, but not Co's site).", "known_errors": "The search can miss a lower path or minimum. A second one, with other random starts and twice the effort, moved 5 of 58 random cases' barriers by over 0.1 eV: one down by 0.4 eV (53%), and four up by 8 to 14%. Another learned potential led DFT to a barrier over 0.1 eV lower in 2 of 27 (by 4 to 5%), and to such a deeper minimum in 1 of 28 (by 7% of its binding). Cells about twice as large moved 10 barriers by 0.05 eV on average (1.5% of their mean, but 45% of the smallest), and their binding energies by up to 7%, though the cases that depend most on the k-mesh weren't among them. In 4 cases VASP, on the same structures, differed by up to 0.02 eV in the barrier (at most 8%) and up to 0.13 eV in the binding energy (29% of that one).", "definitions": "A minimum counts if the guest has pulled none of the sheet's atoms from its place and lies within 3.2 Å of the defect's axis, or else only where no other was found. A landing is the lowest such one that an atom dropped from that side relaxed into, which can lie within the sheet, or at which the proposed paths stopped at over 2.1 Å from the middle on that side, if the way from there has the same top. A barrier is the path's top over that landing, so it leaves out the energy to get away again afterwards. The binding energy is the free atom's and the empty sheet's, less that of the deepest minimum that counts, which needn't lie on the path. A height is over the sheet's middle plane, as that lies about the atom. The solid metal is antiferromagnetic bcc Cr.", "empty_sheet": {"cell": "Mo26S54", "unstrained_lattice_constant_A": 3.172, "faces_are_alike": true, "widest_straight_channel_radius_to_the_nuclei_A": 1.92, "cell_moment_muB": {"r²SCAN+rVV10": 0.0, "HSE06+rVV10": 0.0, "rev-vdW-DF2": 0.0, "RPBE": 0.0}, "highest_filled_and_lowest_empty_level_from_the_upper_vacuum_eV": {"r²SCAN+rVV10": [-5.96, -5.46], "HSE06+rVV10": [-6.27, -5.38]}, "about": "This is the lowest form that was found from starts near the plain cut. One whose atoms have hopped to other sites could be lower.", "largest_move_as_the_opening_relaxed_A": 0.09}, "free_atom_moment_muB": {"r²SCAN+rVV10": 6.0, "HSE06+rVV10": 6.0, "rev-vdW-DF2": 6.0, "RPBE": 6.0}, "outcome": "From above the atom relaxes as far as it does from below, so no barrier was found on the way in. What holds it back is the depth of its minimum. In r²SCAN+rVV10 the opening holds the atom 8.8 eV more tightly than the perfect sheet does, so getting away costs more than passing.", "energies": {"barrier_from_above_eV": {"r²SCAN+rVV10": 0.0}, "binding_energy_eV": {"r²SCAN+rVV10": 10.17, "HSE06+rVV10": 9.8, "rev-vdW-DF2": 10.73, "RPBE": 9.77}, "deepest_minimum_over_the_solid_metal_eV": {"r²SCAN+rVV10": -6.42}, "deepest_minimum_over_an_adatom_on_the_perfect_sheet_eV": {"r²SCAN+rVV10": -8.8, "HSE06+rVV10": -8.59, "rev-vdW-DF2": -9.35, "RPBE": -8.94}}, "agreement": {"binding_energy": "The 4 functionals span 0.96 eV (9% of r²SCAN+rVV10's value), and agree on the sign."}, "landing_from_above": {"height_A": -0.0, "nearest_neighbours_A": {"S": [2.32, 2.32, 2.32, 2.32, 2.32, 2.32]}, "guest_hirshfeld_moment_muB": 0.75, "guest_bader_charge_e": 1.21, "largest_move_of_a_sheet_atom_A": 0.17, "cell_moment_muB": {"r²SCAN+rVV10": 0.0, "HSE06+rVV10": 0.0, "rev-vdW-DF2": 0.0, "RPBE": 0.0}, "highest_filled_and_lowest_empty_level_from_the_upper_vacuum_eV": {"r²SCAN+rVV10": [-6.12, -4.8], "HSE06+rVV10": [-6.4, -4.77]}}, "structures": {"about": "Cartesian positions in Å, from r²SCAN+rVV10, of the guest and of 24 of the sheet's atoms about its way.", "cell": [[14.276, 8.242, 0.0], [-14.276, 8.242, 0.0], [0.0, 0.0, 17.0]], "empty": ["Mo 3.17 -0.05 0.00", "S 4.79 -0.93 1.55", "S -3.13 1.81 1.54", "S -3.13 1.81 -1.54", "S 1.66 -0.96 1.57", "S 1.66 -0.96 -1.57", "Mo -1.54 2.77 0.00", "S 0.00 1.92 1.57", "S 0.00 1.92 -1.57", "Mo 1.54 2.77 0.00", "S 3.13 1.81 1.55", "S 3.13 1.81 -1.55", "S 1.59 4.61 1.55", "S 1.59 4.61 -1.55", "Mo -1.63 -2.72 0.00", "S 0.00 -3.61 1.55", "S 0.00 -3.61 -1.55", "Mo 1.63 -2.72 0.00", "S 3.20 -3.68 -1.55", "S -3.20 -3.68 1.55", "S -3.20 -3.68 -1.55", "Mo -3.17 -0.05 0.00", "S -1.66 -0.96 1.57", "S -1.66 -0.96 -1.57"], "landing_from_above": ["Cr 0.00 0.00 0.00", "Mo 3.16 0.00 0.00", "S 4.75 -0.91 1.56", "S -3.17 1.83 1.56", "S -3.17 1.83 -1.56", "S 1.52 -0.88 1.51", "S 1.52 -0.88 -1.51", "Mo -1.59 2.74 0.00", "S 0.00 1.76 1.51", "S 0.00 1.76 -1.51", "Mo 1.59 2.74 0.00", "S 3.17 1.83 1.56", "S 3.17 1.83 -1.56", "S 1.58 4.57 1.56", "S 1.58 4.57 -1.56", "Mo -1.58 -2.74 0.00", "S 0.00 -3.66 1.56", "S 0.00 -3.66 -1.56", "Mo 1.58 -2.74 0.00", "S 3.17 -3.65 -1.56", "S -3.16 -3.65 1.56", "S -3.17 -3.65 -1.56", "Mo -3.16 0.00 0.00", "S -1.52 -0.88 1.51", "S -1.53 -0.88 -1.51"]}, "run_times": ["relaxation with r²SCAN+rVV10 in our DFT code (3 atoms): 6 s on 8 vCPUs (AMD EPYC).", "starting structures, relaxed by the learned potential PET-MAD-S 1.6 (80 atoms): 63 s on 4 vCPUs (AMD EPYC).", "r²SCAN+rVV10 relaxations in our DFT code, with searches for lower electronic states, 25 runs (80 to 81 atoms): 99 to 829 s each on 16 vCPUs (AMD EPYC).", "a search for resting places and paths, by the learned potential PET-MAD-S 1.6 (81 atoms): 104 s on 8 vCPUs (Intel Xeon).", "single points in our DFT code, with searches for lower electronic states, by r²SCAN+rVV10, rev-vdW-DF2, RPBE, 3 runs (1 to 81 atoms): 35 to 468 s each on 16 vCPUs (AMD EPYC).", "HSE06+rVV10 single point in our DFT code, started from r²SCAN+rVV10's, with searches for lower electronic states, 3 runs (1 to 81 atoms): 17 to 42 s each on one H200.", "r²SCAN+rVV10 relaxation of the solid metal in our DFT code (2 atoms): 10 s on 8 vCPUs (AMD EPYC)."]}